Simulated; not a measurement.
{"material": "YZn₁₂ on 4H-SiC(0001)", "family": "contacts to silicon carbide", "design": {"semiconductor": "4H-SiC", "face": "(0001)", "contact": "YZn12"}, "name": "YZn₁₂ on 4H-SiC(0001)", "semiconductor": "4H-SiC", "semiconductor_face": "(0001)", "contact": "YZn12", "contact_structure": "relaxed from COD 1527707", "contact_space_group": "I4/mmm", "spin": "none, so any magnetic order is left out", "terminating_element": null, "segregated_element": null, "method": "Periodic cells of alternating semiconductor and contact, each with two interfaces and its own orientation of the contact, which takes the strain. The learned potential PET-MAD chose each cell's endings and arrangement. Our DFT code then relaxed all but the semiconductor's middle in r²SCAN (PAW, 480 eV). A barrier joins r²SCAN's Fermi level to the bulk's HSE06 band edges through the electrostatic potential in that middle, with spin–orbit coupling in the valence edge. It is the named face's, and the interface energy is the mean of that face's and the opposite one's. The interface energy is against the bulk semiconductor and the strained contact, whose strain energy is the learned potential's, at the chemical potentials given, and against the pure element for any added atoms. A relaxation has settled once its forces are under 0.12 eV/Å and the next step promises under 0.03 eV, or once they are under 0.35 eV/Å and two steps have gained under 0.03 eV.", "check_against_measurements": {"summary": "This method failed its comparison with measurements on such contacts. Against 8 published barriers of cleanly laid or reacted contacts on bare 6H-SiC, it was 0.39 eV off (root mean square), and 0.18 eV too high on average. Seven more, on oxygen-covered 3C-SiC, were 0.71 eV too low. Over all 15, the difference between two contacts was 0.51 eV off, which is worse than the 0.41 eV of predicting none, and had the right sign in only 12 of 23 pairs that differ by 0.2 eV or more. Most compounds, and interface energies, are unchecked. The calculated gaps are 0.11 to 0.14 eV under the measured ones in Hara's thesis (Kyoto University). So these values are this method's, and aren't known to be a real contact's.", "properties": {}}, "notes": ["on this polar face the barrier is rough, as the potential's slope in the semiconductor's middle is followed in a straight line to the face", "every interface is clean and at 0 K; the search lets the outer 3 to 4 Å of each crystal mix, which for a reactive metal can take up most or all of the contact, as that may be only 11 Å thick", "the search is short and can miss the lowest arrangement, and the barriers have no image lowering or band bending", "the k-mesh is shifted to leave out the zone's centre, so states at a band's very edge aren't sampled; a negative barrier means that the Fermi level lies in the band, and its size is rough", "VASP supplied the band edges' small steps from the k-mesh to the true extrema, and the spin–orbit shift", "the search could add or remove outer atoms, so the element that meets the contact needn't be the one that usually ends this face"], "electron_barrier_eV": 1.32, "hole_barrier_eV": 1.82, "hse06_band_gap_eV": 3.14, "interface_energy_J_per_m2": 1.93, "values_are": "means over the cells", "cells_without_a_result": 0, "barrier_standard_error_eV": 0.16, "barrier_standard_error_is": "from the 0.27 eV by which such a contact's cells usually scatter", "chemical_potentials_against_the_elements_eV": {"Si": -0.36, "C": -0.36, "Y": -1.42, "Zn": -0.12}, "cells": [{"contact_face": "(110)", "contact_strains_percent": [3.7, -0.5], "area_angstrom2": 65.5, "formula": "C72Si72Y6Zn54", "electron_barrier_eV": 1.42, "hole_barrier_eV": 1.72, "interface_energy_J_per_m2": 1.9, "rough_electron_barrier_at_the_opposite_face_eV": 2.44, "k_mesh": [6, 2, 1], "largest_force_eV_per_angstrom": 0.115, "relaxation_settled": true, "thickest_mixed_layer_angstrom": 0.0, "contact_atoms": 60, "contact_atoms_over_3.6_angstrom_from_the_semiconductors": 46, "structure_from_the_learned_potential": {"lattice_angstrom": [[0.0, 5.327, 0.0], [-12.303, 0.0, 0.0], [0.452, -0.934, 37.668]], "species": ["Zn", "Zn", "Zn", "Zn", "Zn", "Zn", "Zn", "Zn", "Zn", "Zn", "Zn", "Zn", "Zn", "Zn", "Zn", "Zn", "Y", "Y", "C", "C", "C", "C", "C", "C", "C", "C", "Si", "Si", "Si", "Si", "Si", "Si", "Si", "Si", "C", "C", "C", "C", "C", "C", "C", "C", "Si", "Si", "Si", "Si", "Si", "Si", "Si", "Si", "C", "C", "C", "C", "C", "C", "C", "C", "Si", "Si", "Si", "Si", "Si", "Si", "Si", "Si", "C", "C", "C", "C", "C", "C", "C", "C", "Si", "Si", "Si", "Si", "Si", "Si", "Si", "Si", "C", "C", "C", "C", "C", "C", "C", "C", "Si", "Si", "Si", "Si", "Si", "Si", "Si", "Si", "C", "C", "C", "C", "C", "C", "C", "C", "Si", "Si", "Si", "Si", "Si", "Si", "Si", "Si", "C", "C", "C", "C", "C", "C", "C", "C", "Si", "Si", "Si", "Si", "Si", "Si", "Si", "Si", "C", "C", "C", "C", "C", "C", "C", "C", "Si", "Si", "Si", "Si", "Si", "Si", "Si", "Si", "C", "C", "C", "C", "C", "C", "C", "C", "Si", "Si", "Si", "Si", "Si", "Si", "Si", "Si", "Zn", "Zn", "Zn", "Zn", "Zn", "Zn", "Y", "Y", "Zn", "Zn", "Zn", "Zn", "Zn", "Zn", "Zn", "Zn", "Zn", "Zn", "Zn", "Zn", "Zn", "Zn", "Zn", "Zn", "Zn", "Zn", "Zn", "Zn", "Zn", "Zn", "Zn", "Zn", "Y", "Y", "Zn", "Zn", "Zn", "Zn", "Zn", "Zn", "Zn", "Zn"], "cartesian_positions_angstrom": [[-0.843, 2.604, -15.436], [-6.989, 2.586, -15.425], [-7.098, 5.258, -15.416], [-0.948, 5.263, -15.417], [-9.246, 1.396, -14.524], [-10.986, 4.061, -14.523], [-3.077, 3.87, -14.446], [-4.871, 1.198, -14.433], [-2.267, 1.375, -13.748], [-5.678, 4.006, -13.734], [-8.4, 3.848, -13.743], [-11.837, 1.218, -13.744], [-10.248, 2.652, -12.395], [-9.995, -0.012, -12.373], [-4.164, 2.616, -12.322], [-3.758, 5.29, -12.301], [-0.77, 3.913, -12.282], [-7.177, 1.164, -12.24], [-9.232, 0.009, -10.44], [-10.769, 2.667, -10.416], [-6.158, 0.023, -10.386], [-0.035, 5.285, -10.391], [-1.536, 2.693, -10.377], [-7.663, 2.615, -10.386], [-3.093, 5.318, -10.358], [-4.6, 2.658, -10.344], [-7.682, 4.395, -9.878], [-0.02, 1.743, -9.872], [-3.044, 1.786, -9.809], [-10.786, 4.439, -9.813], [-4.648, 4.445, -9.796], [-9.222, 1.78, -9.807], [-6.121, 1.778, -9.714], [-1.571, 4.441, -9.698], [-7.697, 4.439, -7.911], [-12.298, 1.773, -7.905], [-10.763, 4.435, -7.892], [-9.231, 1.77, -7.888], [-3.071, 1.773, -7.868], [-4.622, 4.438, -7.865], [-6.146, 1.776, -7.829], [-1.548, 4.443, -7.821], [-9.225, 3.548, -7.274], [-10.769, 0.884, -7.272], [-7.696, 0.877, -7.265], [-12.296, 3.54, -7.264], [-6.163, 3.563, -7.251], [-1.53, 0.903, -7.248], [-4.601, 0.882, -7.24], [-3.091, 3.544, -7.239], [-12.3, 3.548, -5.353], [-1.534, 0.892, -5.343], [-9.227, 3.549, -5.358], [-10.766, 0.886, -5.357], [-6.155, 3.555, -5.345], [-7.692, 0.884, -5.353], [-3.079, 3.55, -5.337], [-4.609, 0.887, -5.337], [-10.764, 4.438, -4.738], [-12.3, 1.775, -4.732], [-7.693, 4.438, -4.733], [-9.229, 1.774, -4.739], [-4.616, 4.439, -4.728], [-6.154, 1.775, -4.736], [-1.536, 4.439, -4.735], [-3.074, 1.775, -4.726], [-10.765, 4.44, -2.836], [-12.303, 1.776, -2.836], [-7.69, 4.44, -2.836], [-9.227, 1.776, -2.836], [-4.614, 4.44, -2.836], [-6.152, 1.776, -2.836], [-1.538, 4.44, -2.836], [-3.076, 1.776, -2.836], [-9.227, 5.327, -2.205], [-10.765, 2.664, -2.205], [-6.152, 5.327, -2.205], [-7.69, 2.664, -2.205], [-3.076, 5.327, -2.205], [-4.614, 2.664, -2.205], [0.0, 0.0, -2.205], [-1.538, 2.664, -2.205], [-9.227, 5.327, -0.312], [-10.765, 2.664, -0.312], [-6.152, 5.327, -0.312], [-7.69, 2.664, -0.312], [-3.076, 5.327, -0.312], [-4.614, 2.664, -0.312], [0.0, 0.0, -0.312], [-1.538, 2.664, -0.312], [-10.765, 4.44, 0.312], [-12.303, 1.776, 0.312], [-7.69, 4.44, 0.312], [-9.227, 1.776, 0.312], [-4.614, 4.44, 0.312], [-6.152, 1.776, 0.312], [-1.538, 4.44, 0.312], [-3.076, 1.776, 0.312], [-10.765, 4.44, 2.199], [-12.303, 1.776, 2.199], [-7.69, 4.44, 2.199], [-9.227, 1.776, 2.199], [-4.614, 4.44, 2.199], [-6.152, 1.776, 2.199], [-1.538, 4.44, 2.199], [-3.076, 1.776, 2.199], [-12.303, 3.552, 2.83], [-1.538, 0.888, 2.83], [-9.227, 3.552, 2.83], [-10.765, 0.888, 2.83], [-6.152, 3.552, 2.83], [-7.69, 0.888, 2.83], [-3.076, 3.552, 2.83], [-4.614, 0.888, 2.83], [-12.303, 3.554, 4.724], [-1.54, 0.89, 4.727], [-9.222, 3.552, 4.726], [-10.767, 0.888, 4.723], [-6.148, 3.55, 4.735], [-7.686, 0.89, 4.73], [-3.078, 3.553, 4.731], [-4.612, 0.887, 4.732], [-10.761, 4.437, 5.34], [-12.305, 1.779, 5.343], [-7.684, 4.444, 5.351], [-9.23, 1.774, 5.341], [-4.614, 4.44, 5.361], [-6.146, 1.773, 5.358], [-1.539, 4.442, 5.347], [-3.078, 1.779, 5.354], [-10.756, 4.43, 7.226], [-9.236, 1.771, 7.228], [-0.004, 1.78, 7.232], [-1.538, 4.446, 7.235], [-3.081, 1.785, 7.25], [-7.682, 4.449, 7.25], [-6.147, 1.777, 7.261], [-4.613, 4.447, 7.266], [-7.704, 2.662, 7.842], [-12.288, 5.325, 7.839], [-1.541, 2.67, 7.866], [-9.233, 5.327, 7.865], [-10.77, 2.658, 7.869], [-3.07, 0.012, 7.882], [-6.144, 5.332, 7.9], [-4.61, 2.674, 7.901], [-12.266, 5.313, 9.709], [-7.727, 2.657, 9.71], [-1.552, 2.667, 9.762], [-9.236, 5.317, 9.768], [-3.061, 0.018, 9.776], [-10.779, 2.643, 9.773], [-4.615, 2.684, 9.815], [-6.137, 5.334, 9.85], [-1.507, 4.444, 10.362], [-7.71, 4.422, 10.377], [-0.03, 1.742, 10.391], [-6.175, 1.818, 10.395], [-9.252, 1.758, 10.429], [-10.763, 4.407, 10.435], [-3.069, 1.784, 10.469], [-4.561, 4.452, 10.493], [-7.364, 2.865, 12.268], [-0.973, 0.427, 12.348], [-9.839, 4.272, 12.87], [-3.647, 4.343, 12.91], [-3.384, 1.726, 12.968], [-9.566, 1.593, 12.964], [-6.465, 0.216, 12.997], [-0.438, 3.069, 13.15], [-5.235, 2.898, 14.372], [-11.392, 0.408, 14.368], [-1.926, 0.352, 14.586], [-8.06, 2.979, 14.576], [-8.781, 0.234, 15.133], [-4.422, 0.414, 15.18], [-10.565, 2.938, 15.175], [-2.654, 3.083, 15.206], [-6.535, 4.321, 16.091], [-0.404, 4.33, 16.119], [-6.59, 1.641, 16.151], [-0.434, 1.676, 16.17], [-10.548, 0.342, 16.99], [-4.405, 2.942, 17.028], [-2.653, 0.29, 17.047], [-8.795, 3.017, 17.027], [-7.946, 0.305, 17.822], [-1.786, 3.01, 17.863], [-5.279, 0.321, 17.88], [-11.417, 3.002, 17.874], [-3.522, 4.321, 19.2], [-9.678, 1.641, 19.175], [-9.653, 4.311, 19.182], [-3.522, 1.659, 19.2], [-6.59, 2.987, 19.191], [-0.442, 0.336, 19.194], [-5.253, 0.307, 20.532], [-11.408, 3.009, 20.511], [-7.915, 0.337, 20.501], [-1.781, 2.984, 20.528], [-8.781, 2.901, 21.336], [-2.657, 0.379, 21.372], [-4.385, 3.039, 21.374], [-10.549, 0.246, 21.339]]}, "structure_relaxed_in_r2scan": {"lattice_angstrom": [[0.0, 5.327, 0.0], [-12.303, 0.0, 0.0], [0.477, -0.932, 37.72]], "species": ["Zn", "Zn", "Zn", "Zn", "Zn", "Zn", "Zn", "Zn", "Zn", "Zn", "Zn", "Zn", "Zn", "Zn", "Zn", "Zn", "Y", "Y", "C", "C", "C", "C", "C", "C", "C", "C", "Si", "Si", "Si", "Si", "Si", "Si", "Si", "Si", "C", "C", "C", "C", "C", "C", "C", "C", "Si", "Si", "Si", "Si", "Si", "Si", "Si", "Si", "C", "C", "C", "C", "C", "C", "C", "C", "Si", "Si", "Si", "Si", "Si", "Si", "Si", "Si", "C", "C", "C", "C", "C", "C", "C", "C", "Si", "Si", "Si", "Si", "Si", "Si", "Si", "Si", "C", "C", "C", "C", "C", "C", "C", "C", "Si", "Si", "Si", "Si", "Si", "Si", "Si", "Si", "C", "C", "C", "C", "C", "C", "C", "C", "Si", "Si", "Si", "Si", "Si", "Si", "Si", "Si", "C", "C", "C", "C", "C", "C", "C", "C", "Si", "Si", "Si", "Si", "Si", "Si", "Si", "Si", "C", "C", "C", "C", "C", "C", "C", "C", "Si", "Si", "Si", "Si", "Si", "Si", "Si", "Si", "C", "C", "C", "C", "C", "C", "C", "C", "Si", "Si", "Si", "Si", "Si", "Si", "Si", "Si", "Zn", "Zn", "Zn", "Zn", "Zn", "Zn", "Y", "Y", "Zn", "Zn", "Zn", "Zn", "Zn", "Zn", "Zn", "Zn", "Zn", "Zn", "Zn", "Zn", "Zn", "Zn", "Zn", "Zn", "Zn", "Zn", "Zn", "Zn", "Zn", "Zn", "Zn", "Zn", "Y", "Y", "Zn", "Zn", "Zn", "Zn", "Zn", "Zn", "Zn", "Zn"], "cartesian_positions_angstrom": [[-0.871, 2.608, -15.436], [-7.013, 2.598, -15.414], [-7.116, 5.265, -15.411], [-0.966, 5.274, -15.414], [-9.262, 1.343, -14.499], [-11.017, 4.035, -14.507], [-3.094, 3.9, -14.432], [-4.902, 1.227, -14.406], [-2.326, 1.377, -13.753], [-5.654, 4.016, -13.753], [-8.484, 3.856, -13.784], [-11.818, 1.234, -13.776], [-10.249, 2.652, -12.361], [-10.084, -0.009, -12.311], [-4.118, 2.64, -12.291], [-3.874, 5.313, -12.246], [-0.809, 3.932, -12.254], [-7.218, 1.125, -12.177], [-9.21, 0.018, -10.436], [-10.763, 2.676, -10.4], [-6.12, 0.017, -10.383], [-0.008, 5.301, -10.391], [-1.541, 2.688, -10.377], [-7.661, 2.629, -10.381], [-3.075, 5.319, -10.359], [-4.591, 2.662, -10.334], [-7.669, 4.4, -9.852], [-0.009, 1.755, -9.851], [-3.043, 1.781, -9.786], [-10.768, 4.445, -9.788], [-4.618, 4.437, -9.762], [-9.218, 1.787, -9.785], [-6.101, 1.79, -9.71], [-1.565, 4.448, -9.692], [-7.688, 4.441, -7.91], [-12.297, 1.774, -7.906], [-10.752, 4.441, -7.886], [-9.227, 1.773, -7.883], [-3.066, 1.77, -7.87], [-4.611, 4.435, -7.861], [-6.142, 1.774, -7.837], [-1.534, 4.441, -7.828], [-9.22, 3.551, -7.263], [-10.766, 0.888, -7.261], [-7.693, 0.881, -7.258], [-12.285, 3.542, -7.256], [-6.155, 3.562, -7.245], [-1.526, 0.901, -7.241], [-4.598, 0.881, -7.234], [-3.081, 3.54, -7.234], [-12.296, 3.547, -5.354], [-1.531, 0.89, -5.343], [-9.223, 3.55, -5.357], [-10.764, 0.886, -5.356], [-6.155, 3.553, -5.347], [-7.69, 0.883, -5.355], [-3.076, 3.549, -5.34], [-4.609, 0.887, -5.34], [-10.761, 4.439, -4.733], [-12.297, 1.774, -4.728], [-7.691, 4.439, -4.728], [-9.227, 1.775, -4.734], [-4.614, 4.439, -4.725], [-6.152, 1.774, -4.73], [-1.533, 4.438, -4.73], [-3.072, 1.774, -4.723], [-10.765, 4.44, -2.836], [-12.303, 1.776, -2.836], [-7.69, 4.44, -2.836], [-9.227, 1.776, -2.836], [-4.614, 4.44, -2.836], [-6.152, 1.776, -2.836], [-1.538, 4.44, -2.836], [-3.076, 1.776, -2.836], [-9.227, 5.327, -2.205], [-10.765, 2.664, -2.205], [-6.152, 5.327, -2.205], [-7.69, 2.664, -2.205], [-3.076, 5.327, -2.205], [-4.614, 2.664, -2.205], [0.0, 0.0, -2.205], [-1.538, 2.664, -2.205], [-9.227, 5.327, -0.312], [-10.765, 2.664, -0.312], [-6.152, 5.327, -0.312], [-7.69, 2.664, -0.312], [-3.076, 5.327, -0.312], [-4.614, 2.664, -0.312], [0.0, 0.0, -0.312], [-1.538, 2.664, -0.312], [-10.765, 4.44, 0.312], [-12.303, 1.776, 0.312], [-7.69, 4.44, 0.312], [-9.227, 1.776, 0.312], [-4.614, 4.44, 0.312], [-6.152, 1.776, 0.312], [-1.538, 4.44, 0.312], [-3.076, 1.776, 0.312], [-10.765, 4.44, 2.199], [-12.303, 1.776, 2.199], [-7.69, 4.44, 2.199], [-9.227, 1.776, 2.199], [-4.614, 4.44, 2.199], [-6.152, 1.776, 2.199], [-1.538, 4.44, 2.199], [-3.076, 1.776, 2.199], [-12.303, 3.552, 2.83], [-1.538, 0.888, 2.83], [-9.227, 3.552, 2.83], [-10.765, 0.888, 2.83], [-6.152, 3.552, 2.83], [-7.69, 0.888, 2.83], [-3.076, 3.552, 2.83], [-4.614, 0.888, 2.83], [-12.302, 3.553, 4.726], [-1.54, 0.89, 4.73], [-9.22, 3.551, 4.727], [-10.767, 0.885, 4.725], [-6.147, 3.551, 4.734], [-7.685, 0.889, 4.729], [-3.076, 3.553, 4.733], [-4.612, 0.887, 4.733], [-10.759, 4.434, 5.339], [-12.304, 1.778, 5.342], [-7.682, 4.444, 5.346], [-9.23, 1.772, 5.337], [-4.612, 4.441, 5.356], [-6.145, 1.774, 5.35], [-1.538, 4.441, 5.346], [-3.076, 1.778, 5.352], [-10.75, 4.426, 7.226], [-9.234, 1.765, 7.226], [-0.003, 1.776, 7.233], [-1.532, 4.443, 7.238], [-3.078, 1.78, 7.251], [-7.676, 4.444, 7.245], [-6.143, 1.775, 7.253], [-4.608, 4.444, 7.263], [-7.699, 2.657, 7.828], [-12.28, 5.322, 7.838], [-1.539, 2.668, 7.866], [-9.225, 5.319, 7.862], [-10.768, 2.652, 7.864], [-3.065, 0.007, 7.881], [-6.139, 5.332, 7.888], [-4.608, 2.672, 7.894], [-12.251, 5.301, 9.711], [-7.718, 2.645, 9.699], [-1.547, 2.66, 9.773], [-9.221, 5.3, 9.771], [-3.049, 0.008, 9.782], [-10.774, 2.627, 9.774], [-4.614, 2.68, 9.813], [-6.125, 5.333, 9.849], [-1.485, 4.442, 10.37], [-7.689, 4.409, 10.363], [-0.021, 1.728, 10.396], [-6.171, 1.817, 10.395], [-9.244, 1.741, 10.412], [-10.75, 4.388, 10.438], [-3.077, 1.779, 10.458], [-4.555, 4.447, 10.489], [-7.422, 2.87, 12.252], [-0.999, 0.44, 12.342], [-9.923, 4.3, 12.85], [-3.701, 4.36, 12.912], [-3.397, 1.727, 12.936], [-9.572, 1.618, 12.931], [-6.505, 0.224, 13.001], [-0.483, 3.073, 13.125], [-5.208, 2.919, 14.388], [-11.394, 0.404, 14.37], [-1.948, 0.359, 14.579], [-8.079, 2.978, 14.577], [-8.793, 0.257, 15.105], [-4.437, 0.377, 15.173], [-10.583, 2.985, 15.149], [-2.653, 3.055, 15.199], [-6.57, 4.329, 16.093], [-0.429, 4.331, 16.133], [-6.573, 1.662, 16.166], [-0.424, 1.673, 16.185], [-10.549, 0.331, 16.997], [-4.402, 2.98, 17.034], [-2.652, 0.317, 17.057], [-8.799, 2.978, 17.031], [-7.952, 0.327, 17.828], [-1.792, 2.99, 17.876], [-5.277, 0.314, 17.878], [-11.414, 3.008, 17.88], [-3.533, 4.319, 19.217], [-9.675, 1.64, 19.202], [-9.654, 4.312, 19.199], [-3.522, 1.661, 19.223], [-6.594, 2.995, 19.229], [-0.441, 0.336, 19.233], [-5.257, 0.325, 20.57], [-11.407, 3.002, 20.552], [-7.924, 0.333, 20.551], [-1.786, 2.998, 20.572], [-8.79, 2.91, 21.368], [-2.665, 0.369, 21.409], [-4.382, 3.036, 21.407], [-10.544, 0.249, 21.379]]}}, {"contact_face": "(310)", "contact_strains_percent": [3.7, 0.1], "area_angstrom2": 73.7, "formula": "C81Si81Y5Zn55", "electron_barrier_eV": 1.38, "hole_barrier_eV": 1.75, "interface_energy_J_per_m2": 1.94, "rough_electron_barrier_at_the_opposite_face_eV": 2.36, "k_mesh": [6, 2, 1], "largest_force_eV_per_angstrom": 0.103, "relaxation_settled": true, "thickest_mixed_layer_angstrom": 0.0, "contact_atoms": 60, "contact_atoms_over_3.6_angstrom_from_the_semiconductors": 42, "structure_from_the_learned_potential": {"lattice_angstrom": [[0.0, 5.327, 0.0], [-13.841, -2.664, 0.0], [6.356, 1.398, 36.007]], "species": ["Zn", "Zn", "Zn", "Zn", "Zn", "Zn", "Zn", "Zn", "Zn", "Zn", "Zn", "Zn", "Y", "Zn", "Zn", "C", "C", "C", "C", "C", "C", "C", "C", "C", "Si", "Si", "Si", "Si", "Si", "Si", "Si", "Si", "Si", "C", "C", "C", "C", "C", "C", "C", "C", "C", "Si", "Si", "Si", "Si", "Si", "Si", "Si", "Si", "Si", "C", "C", "C", "C", "C", "C", "C", "C", "C", "Si", "Si", "Si", "Si", "Si", "Si", "Si", "Si", "Si", "C", "C", "C", "C", "C", "C", "C", "C", "C", "Si", "Si", "Si", "Si", "Si", "Si", "Si", "Si", "Si", "C", "C", "C", "C", "C", "C", "C", "C", "C", "Si", "Si", "Si", "Si", "Si", "Si", "Si", "Si", "Si", "C", "C", "C", "C", "C", "C", "C", "C", "C", "Si", "Si", "Si", "Si", "Si", "Si", "Si", "Si", "Si", "C", "C", "C", "C", "C", "C", "C", "C", "C", "Si", "Si", "Si", "Si", "Si", "Si", "Si", "Si", "Si", "C", "C", "C", "C", "C", "C", "C", "C", "C", "Si", "Si", "Si", "Si", "Si", "Si", "Si", "Si", "Si", "C", "C", "C", "C", "C", "C", "C", "C", "C", "Si", "Si", "Si", "Si", "Si", "Si", "Si", "Si", "Si", "Zn", "Zn", "Zn", "Zn", "Zn", "Y", "Zn", "Zn", "Zn", "Zn", "Zn", "Zn", "Zn", "Zn", "Zn", "Zn", "Zn", "Zn", "Y", "Zn", "Zn", "Zn", "Zn", "Zn", "Zn", "Zn", "Zn", "Zn", "Zn", "Zn", "Zn", "Y", "Zn", "Zn", "Zn", "Zn", "Zn", "Zn", "Zn", "Zn", "Zn", "Zn", "Zn", "Zn", "Y"], "cartesian_positions_angstrom": [[-6.612, 1.54, -14.626], [-9.239, 1.556, -14.294], [-8.123, -1.054, -14.157], [-2.273, 1.337, -14.158], [-0.173, 2.763, -13.861], [-13.798, -2.542, -13.67], [-11.709, 1.415, -13.852], [-4.999, 2.015, -12.513], [-6.412, -0.218, -12.476], [-7.682, 2.601, -12.392], [-9.525, -0.001, -12.336], [-10.514, 2.87, -12.321], [-2.743, 3.857, -12.227], [-12.217, -0.44, -12.235], [-1.149, 1.189, -11.828], [-4.58, 2.638, -10.514], [-6.158, -0.016, -10.448], [-7.691, 2.649, -10.385], [-3.037, -0.025, -10.384], [-1.548, 2.662, -10.352], [-10.753, 2.684, -10.348], [-9.245, 0.004, -10.352], [-0.042, 0.06, -10.324], [-12.308, 0.004, -10.31], [-12.312, 1.805, -9.859], [-4.626, 4.434, -9.861], [-6.154, 1.761, -9.852], [-7.702, -0.897, -9.83], [-3.083, 1.733, -9.79], [-9.229, 1.774, -9.79], [-10.764, -0.878, -9.741], [-1.508, 4.45, -9.707], [-13.822, -0.848, -9.691], [-4.614, 4.419, -7.927], [-6.143, 1.765, -7.924], [-12.312, 1.79, -7.894], [-7.686, -0.894, -7.902], [-3.088, 1.767, -7.883], [-9.223, 1.778, -7.873], [-10.765, -0.883, -7.844], [-1.54, 4.43, -7.828], [-0.004, 1.788, -7.813], [-6.154, 3.539, -7.286], [-7.686, 0.881, -7.275], [-4.623, 0.87, -7.276], [-10.768, 0.9, -7.257], [-3.089, 3.539, -7.256], [-9.222, 3.552, -7.252], [-12.297, -1.778, -7.233], [-1.546, 0.892, -7.231], [-13.826, 0.9, -7.222], [-1.544, 0.889, -5.338], [-12.303, -1.775, -5.334], [-13.838, 0.895, -5.33], [-9.222, -1.774, -5.346], [-10.766, 0.894, -5.347], [-6.15, 3.545, -5.368], [-7.684, 0.886, -5.362], [-3.082, 3.547, -5.353], [-4.617, 0.878, -5.365], [-13.841, -0.887, -4.727], [-10.761, -0.885, -4.733], [-12.298, 1.779, -4.723], [-7.685, -0.889, -4.738], [-9.223, 1.776, -4.736], [-4.619, 4.434, -4.735], [-6.151, 1.772, -4.739], [-1.543, 4.438, -4.728], [-3.084, 1.772, -4.731], [-13.841, -0.888, -2.836], [-10.765, -0.888, -2.836], [-12.303, 1.776, -2.836], [-7.69, -0.888, -2.836], [-9.227, 1.776, -2.836], [-4.614, 4.44, -2.836], [-6.152, 1.776, -2.836], [-1.538, 4.44, -2.836], [-3.076, 1.776, -2.836], [-12.303, 0.0, -2.205], [-9.227, 0.0, -2.205], [-10.765, 2.664, -2.205], [-6.152, 0.0, -2.205], [-7.69, 2.664, -2.205], [-3.076, 0.0, -2.205], [-4.614, 2.664, -2.205], [0.0, 0.0, -2.205], [-1.538, 2.664, -2.205], [-12.303, 0.0, -0.312], [-9.227, 0.0, -0.312], [-10.765, 2.664, -0.312], [-6.152, 0.0, -0.312], [-7.69, 2.664, -0.312], [-3.076, 0.0, -0.312], [-4.614, 2.664, -0.312], [0.0, 0.0, -0.312], [-1.538, 2.664, -0.312], [-13.841, -0.888, 0.312], [-10.765, -0.888, 0.312], [-12.303, 1.776, 0.312], [-7.69, -0.888, 0.312], [-9.227, 1.776, 0.312], [-4.614, 4.44, 0.312], [-6.152, 1.776, 0.312], [-1.538, 4.44, 0.312], [-3.076, 1.776, 0.312], [-13.841, -0.888, 2.199], [-10.765, -0.888, 2.199], [-12.303, 1.776, 2.199], [-7.69, -0.888, 2.199], [-9.227, 1.776, 2.199], [-4.614, 4.44, 2.199], [-6.152, 1.776, 2.199], [-1.538, 4.44, 2.199], [-3.076, 1.776, 2.199], [-1.538, 0.888, 2.83], [-12.303, -1.776, 2.83], [-13.841, 0.888, 2.83], [-9.227, -1.776, 2.83], [-10.765, 0.888, 2.83], [-6.152, 3.552, 2.83], [-7.69, 0.888, 2.83], [-3.076, 3.552, 2.83], [-4.614, 0.888, 2.83], [-1.535, 0.889, 4.723], [-12.3, -1.778, 4.728], [-13.84, 0.888, 4.729], [-9.225, -1.774, 4.73], [-10.767, 0.886, 4.729], [-6.148, 3.553, 4.731], [-7.691, 0.889, 4.725], [-3.075, 3.554, 4.73], [-4.614, 0.89, 4.723], [-13.835, -0.89, 5.344], [-10.765, -0.89, 5.356], [-12.3, 1.774, 5.357], [-7.686, -0.884, 5.353], [-9.231, 1.776, 5.35], [-4.613, 4.447, 5.352], [-6.155, 1.772, 5.347], [-1.536, 4.444, 5.346], [-3.075, 1.773, 5.338], [-3.076, 1.774, 7.226], [-9.236, 1.78, 7.237], [-13.833, -0.891, 7.232], [-6.156, 1.77, 7.237], [-7.683, -0.879, 7.247], [-1.534, 4.45, 7.241], [-10.77, -0.89, 7.251], [-4.61, -0.873, 7.253], [-12.299, 1.773, 7.255], [-1.531, 2.663, 7.826], [-4.619, 2.669, 7.833], [-7.697, 2.666, 7.858], [-9.231, 0.005, 7.868], [-3.066, 0.008, 7.878], [-13.83, 2.667, 7.874], [-10.766, 2.665, 7.897], [-12.306, -0.002, 7.89], [-6.151, 0.004, 7.906], [-4.628, 2.674, 9.696], [-1.534, 2.653, 9.695], [-7.704, 2.665, 9.725], [-9.243, 0.004, 9.744], [-13.82, 2.66, 9.778], [-10.768, 2.661, 9.808], [-12.326, -0.009, 9.799], [-3.049, 0.007, 9.825], [-6.146, 0.002, 9.86], [-3.087, 1.829, 10.339], [-1.479, 4.392, 10.378], [-7.732, -0.907, 10.419], [-6.163, 1.827, 10.412], [-9.217, 1.768, 10.42], [-0.026, 1.765, 10.416], [-4.583, 4.414, 10.434], [-10.764, -0.88, 10.437], [-12.299, 1.767, 10.463], [-3.842, 2.928, 12.408], [-1.032, 3.15, 12.563], [-6.486, 2.451, 12.73], [-8.469, -1.213, 12.776], [-9.028, 1.599, 12.832], [-2.44, 0.326, 12.833], [-10.908, -0.574, 12.876], [-12.378, 1.607, 12.943], [-13.294, -1.366, 13.159], [-7.018, 0.292, 14.093], [-4.953, 4.214, 14.224], [-4.786, 1.56, 14.374], [-10.598, 2.791, 14.548], [-2.668, 2.99, 14.729], [-9.416, 0.184, 14.893], [-12.14, 0.14, 15.184], [-0.482, 4.334, 15.024], [-0.675, 1.631, 15.488], [-7.589, 2.881, 15.578], [-2.985, 0.148, 15.745], [-5.702, 0.207, 16.252], [-12.594, 2.879, 16.534], [-4.632, 2.948, 16.611], [-10.43, -1.123, 16.857], [-10.428, 1.533, 16.876], [-2.188, 2.922, 17.326], [-8.22, 0.214, 17.254], [-1.096, 0.178, 17.594], [-3.798, 0.23, 18.133], [-6.21, 1.547, 18.258], [-6.203, -1.11, 18.27], [-13.132, 0.217, 18.252], [-8.678, 2.885, 18.404], [-11.339, 2.891, 18.922], [-4.231, 2.877, 19.344], [-10.259, 0.15, 19.231], [-1.998, 4.227, 19.653], [-1.99, 1.583, 19.626], [-7.807, 0.146, 19.922], [0.182, 0.219, 19.964], [-6.867, 2.883, 20.22], [-9.476, 2.869, 20.837], [-11.891, -1.216, 21.378], [-11.782, 1.48, 21.096], [-4.828, 0.196, 20.983]]}, "structure_relaxed_in_r2scan": {"lattice_angstrom": [[0.0, 5.327, 0.0], [-13.841, -2.664, 0.0], [6.378, 1.387, 36.018]], "species": ["Zn", "Zn", "Zn", "Zn", "Zn", "Zn", "Zn", "Zn", "Zn", "Zn", "Zn", "Zn", "Y", "Zn", "Zn", "C", "C", "C", "C", "C", "C", "C", "C", "C", "Si", "Si", "Si", "Si", "Si", "Si", "Si", "Si", "Si", "C", "C", "C", "C", "C", "C", "C", "C", "C", "Si", "Si", "Si", "Si", "Si", "Si", "Si", "Si", "Si", "C", "C", "C", "C", "C", "C", "C", "C", "C", "Si", "Si", "Si", "Si", "Si", "Si", "Si", "Si", "Si", "C", "C", "C", "C", "C", "C", "C", "C", "C", "Si", "Si", "Si", "Si", "Si", "Si", "Si", "Si", "Si", "C", "C", "C", "C", "C", "C", "C", "C", "C", "Si", "Si", "Si", "Si", "Si", "Si", "Si", "Si", "Si", "C", "C", "C", "C", "C", "C", "C", "C", "C", "Si", "Si", "Si", "Si", "Si", "Si", "Si", "Si", "Si", "C", "C", "C", "C", "C", "C", "C", "C", "C", "Si", "Si", "Si", "Si", "Si", "Si", "Si", "Si", "Si", "C", "C", "C", "C", "C", "C", "C", "C", "C", "Si", "Si", "Si", "Si", "Si", "Si", "Si", "Si", "Si", "C", "C", "C", "C", "C", "C", "C", "C", "C", "Si", "Si", "Si", "Si", "Si", "Si", "Si", "Si", "Si", "Zn", "Zn", "Zn", "Zn", "Zn", "Y", "Zn", "Zn", "Zn", "Zn", "Zn", "Zn", "Zn", "Zn", "Zn", "Zn", "Zn", "Zn", "Y", "Zn", "Zn", "Zn", "Zn", "Zn", "Zn", "Zn", "Zn", "Zn", "Zn", "Zn", "Zn", "Y", "Zn", "Zn", "Zn", "Zn", "Zn", "Zn", "Zn", "Zn", "Zn", "Zn", "Zn", "Zn", "Y"], "cartesian_positions_angstrom": [[-6.625, 1.509, -14.6], [-9.262, 1.59, -14.308], [-8.162, -1.076, -14.156], [-2.281, 1.362, -14.149], [-0.172, 2.752, -13.84], [-13.809, -2.515, -13.655], [-11.716, 1.403, -13.782], [-5.068, 1.898, -12.464], [-6.522, -0.241, -12.441], [-7.673, 2.577, -12.376], [-9.497, 0.035, -12.325], [-10.436, 2.882, -12.312], [-2.825, 3.781, -12.133], [-12.195, -0.512, -12.215], [-1.213, 1.13, -11.791], [-4.572, 2.643, -10.521], [-6.151, -0.003, -10.437], [-7.687, 2.66, -10.375], [-3.021, -0.003, -10.388], [-1.537, 2.658, -10.36], [-10.747, 2.689, -10.348], [-9.241, 0.012, -10.346], [-0.032, 0.061, -10.33], [-12.303, 0.0, -10.309], [-12.299, 1.802, -9.85], [-4.63, 4.446, -9.846], [-6.153, 1.775, -9.832], [-7.704, -0.889, -9.811], [-3.077, 1.746, -9.763], [-9.224, 1.78, -9.777], [-10.758, -0.877, -9.729], [-1.489, 4.451, -9.702], [-13.81, -0.848, -9.681], [-4.608, 4.425, -7.925], [-6.137, 1.772, -7.918], [-12.31, 1.79, -7.897], [-7.684, -0.885, -7.895], [-3.083, 1.772, -7.874], [-9.224, 1.784, -7.87], [-10.762, -0.882, -7.841], [-1.535, 4.429, -7.834], [-0.001, 1.787, -7.815], [-6.154, 3.546, -7.279], [-7.687, 0.89, -7.27], [-4.62, 0.878, -7.268], [-10.765, 0.9, -7.252], [-3.084, 3.544, -7.248], [-9.22, 3.556, -7.246], [-12.294, -1.777, -7.231], [-1.541, 0.892, -7.227], [-13.823, 0.899, -7.22], [-1.543, 0.889, -5.339], [-12.3, -1.776, -5.336], [-13.837, 0.894, -5.332], [-9.221, -1.772, -5.346], [-10.766, 0.896, -5.347], [-6.148, 3.547, -5.369], [-7.685, 0.888, -5.362], [-3.081, 3.55, -5.351], [-4.616, 0.878, -5.364], [-13.838, -0.887, -4.724], [-10.761, -0.883, -4.729], [-12.298, 1.779, -4.719], [-7.685, -0.887, -4.734], [-9.223, 1.779, -4.733], [-4.618, 4.435, -4.731], [-6.153, 1.773, -4.736], [-1.54, 4.439, -4.724], [-3.083, 1.773, -4.729], [-13.841, -0.888, -2.836], [-10.765, -0.888, -2.836], [-12.303, 1.776, -2.836], [-7.69, -0.888, -2.836], [-9.227, 1.776, -2.836], [-4.614, 4.44, -2.836], [-6.152, 1.776, -2.836], [-1.538, 4.44, -2.836], [-3.076, 1.776, -2.836], [-12.303, 0.0, -2.205], [-9.227, 0.0, -2.205], [-10.765, 2.664, -2.205], [-6.152, 0.0, -2.205], [-7.69, 2.664, -2.205], [-3.076, 0.0, -2.205], [-4.614, 2.664, -2.205], [0.0, 0.0, -2.205], [-1.538, 2.664, -2.205], [-12.303, 0.0, -0.312], [-9.227, 0.0, -0.312], [-10.765, 2.664, -0.312], [-6.152, 0.0, -0.312], [-7.69, 2.664, -0.312], [-3.076, 0.0, -0.312], [-4.614, 2.664, -0.312], [0.0, 0.0, -0.312], [-1.538, 2.664, -0.312], [-13.841, -0.888, 0.312], [-10.765, -0.888, 0.312], [-12.303, 1.776, 0.312], [-7.69, -0.888, 0.312], [-9.227, 1.776, 0.312], [-4.614, 4.44, 0.312], [-6.152, 1.776, 0.312], [-1.538, 4.44, 0.312], [-3.076, 1.776, 0.312], [-13.841, -0.888, 2.199], [-10.765, -0.888, 2.199], [-12.303, 1.776, 2.199], [-7.69, -0.888, 2.199], [-9.227, 1.776, 2.199], [-4.614, 4.44, 2.199], [-6.152, 1.776, 2.199], [-1.538, 4.44, 2.199], [-3.076, 1.776, 2.199], [-1.538, 0.888, 2.83], [-12.303, -1.776, 2.83], [-13.841, 0.888, 2.83], [-9.227, -1.776, 2.83], [-10.765, 0.888, 2.83], [-6.152, 3.552, 2.83], [-7.69, 0.888, 2.83], [-3.076, 3.552, 2.83], [-4.614, 0.888, 2.83], [-1.536, 0.888, 4.726], [-12.302, -1.782, 4.73], [-13.841, 0.886, 4.733], [-9.227, -1.775, 4.733], [-10.768, 0.884, 4.729], [-6.15, 3.551, 4.736], [-7.694, 0.887, 4.724], [-3.078, 3.553, 4.736], [-4.616, 0.888, 4.724], [-13.835, -0.893, 5.343], [-10.767, -0.891, 5.354], [-12.3, 1.77, 5.354], [-7.688, -0.883, 5.352], [-9.234, 1.775, 5.346], [-4.616, 4.448, 5.35], [-6.159, 1.768, 5.343], [-1.537, 4.442, 5.344], [-3.077, 1.77, 5.336], [-3.078, 1.769, 7.231], [-9.238, 1.773, 7.232], [-13.837, -0.898, 7.237], [-6.162, 1.764, 7.235], [-7.686, -0.882, 7.248], [-1.535, 4.441, 7.249], [-10.772, -0.895, 7.252], [-4.614, -0.876, 7.259], [-12.3, 1.768, 7.256], [-1.533, 2.654, 7.829], [-4.629, 2.663, 7.824], [-7.704, 2.662, 7.851], [-9.233, 0.0, 7.867], [-3.068, 0.0, 7.874], [-13.828, 2.659, 7.872], [-10.764, 2.658, 7.893], [-12.307, -0.009, 7.884], [-6.158, 0.0, 7.91], [-4.642, 2.662, 9.687], [-1.543, 2.639, 9.713], [-7.711, 2.658, 9.717], [-9.24, -0.003, 9.75], [-13.822, 2.647, 9.787], [-10.764, 2.653, 9.81], [-12.325, -0.018, 9.802], [-3.052, -0.002, 9.847], [-6.151, -0.003, 9.887], [-3.113, 1.827, 10.328], [-1.481, 4.376, 10.383], [-7.736, -0.923, 10.427], [-6.182, 1.825, 10.418], [-9.216, 1.758, 10.42], [-0.026, 1.754, 10.404], [-4.594, 4.396, 10.424], [-10.758, -0.892, 10.43], [-12.29, 1.756, 10.461], [-3.823, 2.953, 12.406], [-0.96, 3.186, 12.632], [-6.479, 2.482, 12.708], [-8.47, -1.218, 12.755], [-9.03, 1.606, 12.82], [-2.45, 0.339, 12.788], [-10.92, -0.59, 12.838], [-12.285, 1.634, 12.901], [-13.284, -1.404, 13.237], [-7.04, 0.32, 14.046], [-4.965, 4.196, 14.243], [-4.794, 1.569, 14.352], [-10.584, 2.804, 14.545], [-2.66, 3.016, 14.723], [-9.425, 0.163, 14.884], [-12.127, 0.202, 15.174], [-0.472, 4.425, 14.994], [-0.661, 1.696, 15.508], [-7.597, 2.892, 15.586], [-2.998, 0.18, 15.724], [-5.71, 0.219, 16.243], [-12.593, 2.896, 16.528], [-4.638, 2.95, 16.609], [-10.442, -1.119, 16.861], [-10.419, 1.553, 16.884], [-2.175, 2.919, 17.299], [-8.252, 0.206, 17.294], [-1.097, 0.192, 17.584], [-3.793, 0.247, 18.134], [-6.239, 1.552, 18.264], [-6.208, -1.108, 18.271], [-13.128, 0.234, 18.279], [-8.686, 2.907, 18.414], [-11.331, 2.896, 18.938], [-4.206, 2.874, 19.309], [-10.263, 0.141, 19.264], [-1.982, 4.225, 19.64], [-1.984, 1.581, 19.647], [-7.808, 0.135, 19.943], [0.191, 0.215, 19.994], [-6.859, 2.886, 20.258], [-9.466, 2.868, 20.889], [-11.859, -1.188, 21.316], [-11.763, 1.485, 21.12], [-4.831, 0.179, 20.97]]}}, {"contact_face": "(100)", "contact_strains_percent": [5.5, 3.7], "area_angstrom2": 49.2, "formula": "C54Si54Y4Zn43", "electron_barrier_eV": 1.15, "hole_barrier_eV": 1.99, "interface_energy_J_per_m2": 1.94, "rough_electron_barrier_at_the_opposite_face_eV": 2.9, "k_mesh": [6, 4, 1], "largest_force_eV_per_angstrom": 0.084, "relaxation_settled": true, "thickest_mixed_layer_angstrom": 0.0, "contact_atoms": 47, "contact_atoms_over_3.6_angstrom_from_the_semiconductors": 33, "structure_from_the_learned_potential": {"lattice_angstrom": [[0.0, 5.327, 0.0], [-9.227, 0.0, 0.0], [-3.032, -2.011, 38.268]], "species": ["Y", "Zn", "Zn", "Zn", "Zn", "Zn", "Zn", "Zn", "Zn", "Zn", "Zn", "Zn", "Zn", "C", "C", "C", "C", "C", "C", "Si", "Si", "Si", "Si", "Si", "Si", "C", "C", "C", "C", "C", "C", "Si", "Si", "Si", "Si", "Si", "Si", "C", "C", "C", "C", "C", "C", "Si", "Si", "Si", "Si", "Si", "Si", "C", "C", "C", "C", "C", "C", "Si", "Si", "Si", "Si", "Si", "Si", "C", "C", "C", "C", "C", "C", "Si", "Si", "Si", "Si", "Si", "Si", "C", "C", "C", "C", "C", "C", "Si", "Si", "Si", "Si", "Si", "Si", "C", "C", "C", "C", "C", "C", "Si", "Si", "Si", "Si", "Si", "Si", "C", "C", "C", "C", "C", "C", "Si", "Si", "Si", "Si", "Si", "Si", "C", "C", "C", "C", "C", "C", "Si", "Si", "Si", "Si", "Si", "Si", "Zn", "Zn", "Zn", "Zn", "Zn", "Zn", "Y", "Zn", "Zn", "Zn", "Zn", "Zn", "Y", "Zn", "Zn", "Zn", "Zn", "Zn", "Zn", "Zn", "Zn", "Zn", "Zn", "Zn", "Zn", "Y", "Zn", "Zn", "Zn", "Zn", "Zn", "Zn", "Zn", "Zn"], "cartesian_positions_angstrom": [[-3.076, 2.136, -14.892], [-6.342, 1.068, -14.481], [-9.02, 1.054, -14.478], [-4.341, 4.827, -14.364], [-8.989, 3.524, -14.232], [-1.812, 4.828, -14.362], [-6.395, 3.537, -14.225], [-4.521, 2.739, -12.383], [-1.651, 2.742, -12.376], [-7.693, 2.424, -12.358], [-3.08, 0.439, -12.324], [-6.133, 5.238, -12.305], [-0.039, 5.234, -12.304], [-4.621, 2.668, -10.374], [-1.536, 2.667, -10.372], [-7.693, 2.641, -10.378], [-3.078, 0.01, -10.373], [-6.154, 5.321, -10.349], [-9.232, 5.319, -10.348], [-4.609, 4.438, -9.799], [-0.008, 1.773, -9.798], [-6.149, 1.775, -9.798], [-1.548, 4.437, -9.797], [-3.079, 1.786, -9.784], [-7.692, 4.422, -9.799], [-0.003, 1.773, -7.879], [-6.151, 1.773, -7.879], [-4.612, 4.438, -7.877], [-1.542, 4.437, -7.876], [-3.077, 1.778, -7.871], [-7.69, 4.432, -7.88], [-7.69, 0.884, -7.262], [-4.614, 0.886, -7.257], [-1.54, 0.885, -7.256], [-6.15, 3.548, -7.258], [-9.23, 3.548, -7.258], [-3.077, 3.552, -7.252], [-9.228, 3.55, -5.348], [-1.538, 0.887, -5.347], [-6.152, 3.551, -5.349], [-7.69, 0.885, -5.351], [-3.076, 3.551, -5.344], [-4.615, 0.887, -5.348], [-7.69, 4.438, -4.735], [-9.227, 1.774, -4.735], [-4.615, 4.439, -4.733], [-6.153, 1.775, -4.735], [-1.538, 4.438, -4.733], [-3.076, 1.774, -4.734], [-7.69, 4.44, -2.836], [-9.227, 1.776, -2.836], [-4.614, 4.44, -2.836], [-6.152, 1.776, -2.836], [-1.538, 4.44, -2.836], [-3.076, 1.776, -2.836], [-6.152, 5.327, -2.205], [-7.69, 2.664, -2.205], [-3.076, 5.327, -2.205], [-4.614, 2.664, -2.205], [0.0, 0.0, -2.205], [-1.538, 2.664, -2.205], [-6.152, 5.327, -0.312], [-7.69, 2.664, -0.312], [-3.076, 5.327, -0.312], [-4.614, 2.664, -0.312], [0.0, 0.0, -0.312], [-1.538, 2.664, -0.312], [-7.69, 4.44, 0.312], [-9.227, 1.776, 0.312], [-4.614, 4.44, 0.312], [-6.152, 1.776, 0.312], [-1.538, 4.44, 0.312], [-3.076, 1.776, 0.312], [-7.69, 4.44, 2.199], [-9.227, 1.776, 2.199], [-4.614, 4.44, 2.199], [-6.152, 1.776, 2.199], [-1.538, 4.44, 2.199], [-3.076, 1.776, 2.199], [-9.227, 3.552, 2.83], [-1.538, 0.888, 2.83], [-6.152, 3.552, 2.83], [-7.69, 0.888, 2.83], [-3.076, 3.552, 2.83], [-4.614, 0.888, 2.83], [-9.228, 3.554, 4.729], [-1.538, 0.888, 4.733], [-6.151, 3.553, 4.727], [-7.692, 0.892, 4.731], [-3.074, 3.554, 4.729], [-4.611, 0.891, 4.732], [-7.689, 4.441, 5.344], [-9.232, 1.781, 5.351], [-4.613, 4.441, 5.344], [-6.152, 1.777, 5.346], [-1.538, 4.437, 5.353], [-3.072, 1.781, 5.352], [-7.687, 4.441, 7.238], [-4.612, 4.442, 7.239], [-6.152, 1.776, 7.243], [-1.536, 4.434, 7.253], [-0.007, 1.782, 7.251], [-3.067, 1.782, 7.252], [-6.15, 5.325, 7.856], [-9.225, 5.331, 7.859], [-3.074, 5.332, 7.862], [-7.694, 2.665, 7.861], [-4.61, 2.665, 7.86], [-1.537, 2.667, 7.906], [-9.224, 5.331, 9.739], [-3.074, 5.333, 9.744], [-6.15, 5.31, 9.77], [-4.608, 2.659, 9.762], [-7.699, 2.657, 9.765], [-1.542, 2.665, 9.867], [-6.153, 1.795, 10.35], [-1.537, 4.476, 10.407], [-4.576, 4.425, 10.398], [-7.722, 4.425, 10.4], [-9.217, 1.743, 10.454], [-3.095, 1.748, 10.46], [-6.131, 0.252, 12.305], [-1.398, 0.181, 12.573], [-3.937, 1.408, 12.82], [-8.294, 1.45, 12.836], [-4.155, 4.189, 12.882], [-8.111, 4.202, 12.887], [-1.525, 2.876, 13.116], [-6.128, 2.695, 13.43], [-2.824, 0.084, 14.899], [-0.172, 0.071, 14.931], [-4.028, 2.788, 14.997], [-8.22, 2.805, 15.008], [-6.106, 0.088, 15.18], [-1.5, 2.836, 16.202], [-6.11, 2.772, 16.845], [-8.398, 4.093, 17.212], [-3.818, 4.096, 17.196], [-8.448, 1.411, 17.117], [-3.768, 1.414, 17.118], [-1.498, 0.084, 17.404], [-6.111, 0.182, 18.07], [-7.455, 2.638, 19.291], [-8.817, 0.14, 19.324], [-4.756, 2.648, 19.29], [-3.418, 0.134, 19.32], [-1.497, 2.756, 19.267], [-6.11, 0.178, 20.49], [-1.497, 0.062, 21.295], [-3.786, 1.436, 21.57], [-8.43, 1.43, 21.579], [-3.872, 4.082, 21.423], [-8.342, 4.077, 21.417], [-6.107, 2.749, 21.568], [-1.492, 2.778, 22.175]]}, "structure_relaxed_in_r2scan": {"lattice_angstrom": [[0.0, 5.327, 0.0], [-9.227, 0.0, 0.0], [-3.031, -1.946, 38.354]], "species": ["Y", "Zn", "Zn", "Zn", "Zn", "Zn", "Zn", "Zn", "Zn", "Zn", "Zn", "Zn", "Zn", "C", "C", "C", "C", "C", "C", "Si", "Si", "Si", "Si", "Si", "Si", "C", "C", "C", "C", "C", "C", "Si", "Si", "Si", "Si", "Si", "Si", "C", "C", "C", "C", "C", "C", "Si", "Si", "Si", "Si", "Si", "Si", "C", "C", "C", "C", "C", "C", "Si", "Si", "Si", "Si", "Si", "Si", "C", "C", "C", "C", "C", "C", "Si", "Si", "Si", "Si", "Si", "Si", "C", "C", "C", "C", "C", "C", "Si", "Si", "Si", "Si", "Si", "Si", "C", "C", "C", "C", "C", "C", "Si", "Si", "Si", "Si", "Si", "Si", "C", "C", "C", "C", "C", "C", "Si", "Si", "Si", "Si", "Si", "Si", "C", "C", "C", "C", "C", "C", "Si", "Si", "Si", "Si", "Si", "Si", "Zn", "Zn", "Zn", "Zn", "Zn", "Zn", "Y", "Zn", "Zn", "Zn", "Zn", "Zn", "Y", "Zn", "Zn", "Zn", "Zn", "Zn", "Zn", "Zn", "Zn", "Zn", "Zn", "Zn", "Zn", "Y", "Zn", "Zn", "Zn", "Zn", "Zn", "Zn", "Zn", "Zn"], "cartesian_positions_angstrom": [[-3.076, 2.076, -14.941], [-6.354, 1.069, -14.462], [-9.02, 1.065, -14.46], [-4.343, 4.783, -14.314], [-8.973, 3.514, -14.218], [-1.808, 4.783, -14.317], [-6.411, 3.518, -14.218], [-4.527, 2.778, -12.368], [-1.636, 2.784, -12.368], [-7.691, 2.342, -12.351], [-3.074, 0.482, -12.281], [-6.094, 5.239, -12.282], [-0.067, 5.239, -12.281], [-4.616, 2.672, -10.364], [-1.538, 2.674, -10.363], [-7.691, 2.646, -10.378], [-3.076, 0.018, -10.355], [-6.152, 5.327, -10.331], [-9.229, 5.327, -10.331], [-4.607, 4.443, -9.78], [-0.005, 1.782, -9.784], [-6.149, 1.782, -9.785], [-1.547, 4.444, -9.778], [-3.076, 1.792, -9.763], [-7.691, 4.425, -9.791], [-0.003, 1.777, -7.875], [-6.15, 1.778, -7.876], [-4.612, 4.444, -7.872], [-1.542, 4.442, -7.87], [-3.077, 1.783, -7.862], [-7.69, 4.435, -7.878], [-7.689, 0.888, -7.258], [-4.616, 0.89, -7.248], [-1.539, 0.89, -7.249], [-6.15, 3.553, -7.253], [-9.23, 3.552, -7.254], [-3.078, 3.558, -7.244], [-9.23, 3.552, -5.35], [-1.537, 0.89, -5.346], [-6.152, 3.553, -5.348], [-7.69, 0.886, -5.351], [-3.075, 3.552, -5.344], [-4.615, 0.889, -5.344], [-7.691, 4.439, -4.734], [-9.226, 1.777, -4.733], [-4.613, 4.44, -4.732], [-6.154, 1.777, -4.734], [-1.538, 4.442, -4.731], [-3.076, 1.776, -4.731], [-7.69, 4.44, -2.836], [-9.227, 1.776, -2.836], [-4.614, 4.44, -2.836], [-6.152, 1.776, -2.836], [-1.538, 4.44, -2.836], [-3.076, 1.776, -2.836], [-6.152, 5.327, -2.205], [-7.69, 2.664, -2.205], [-3.076, 5.327, -2.205], [-4.614, 2.664, -2.205], [0.0, 0.0, -2.205], [-1.538, 2.664, -2.205], [-6.152, 5.327, -0.312], [-7.69, 2.664, -0.312], [-3.076, 5.327, -0.312], [-4.614, 2.664, -0.312], [0.0, 0.0, -0.312], [-1.538, 2.664, -0.312], [-7.69, 4.44, 0.312], [-9.227, 1.776, 0.312], [-4.614, 4.44, 0.312], [-6.152, 1.776, 0.312], [-1.538, 4.44, 0.312], [-3.076, 1.776, 0.312], [-7.69, 4.44, 2.199], [-9.227, 1.776, 2.199], [-4.614, 4.44, 2.199], [-6.152, 1.776, 2.199], [-1.538, 4.44, 2.199], [-3.076, 1.776, 2.199], [-9.227, 3.552, 2.83], [-1.538, 0.888, 2.83], [-6.152, 3.552, 2.83], [-7.69, 0.888, 2.83], [-3.076, 3.552, 2.83], [-4.614, 0.888, 2.83], [-9.227, 3.549, 4.73], [-1.536, 0.882, 4.735], [-6.15, 3.548, 4.729], [-7.692, 0.886, 4.734], [-3.073, 3.55, 4.73], [-4.609, 0.887, 4.734], [-7.688, 4.436, 5.34], [-9.232, 1.777, 5.348], [-4.612, 4.436, 5.34], [-6.151, 1.772, 5.344], [-1.536, 4.432, 5.348], [-3.069, 1.778, 5.347], [-7.688, 4.43, 7.233], [-4.608, 4.431, 7.233], [-6.148, 1.765, 7.243], [-1.535, 4.43, 7.25], [-0.005, 1.776, 7.25], [-3.066, 1.776, 7.249], [-6.148, 5.307, 7.851], [-9.222, 5.325, 7.859], [-3.074, 5.326, 7.861], [-7.69, 2.656, 7.859], [-4.608, 2.656, 7.86], [-1.536, 2.662, 7.898], [-9.221, 5.32, 9.737], [-3.073, 5.32, 9.738], [-6.146, 5.273, 9.767], [-4.605, 2.638, 9.761], [-7.692, 2.639, 9.761], [-1.535, 2.659, 9.876], [-6.148, 1.753, 10.323], [-1.534, 4.484, 10.416], [-4.561, 4.399, 10.41], [-7.729, 4.401, 10.409], [-9.202, 1.733, 10.446], [-3.097, 1.732, 10.453], [-6.133, 0.362, 12.336], [-1.469, 0.199, 12.596], [-3.951, 1.445, 12.844], [-8.306, 1.461, 12.848], [-4.206, 4.208, 12.852], [-8.071, 4.212, 12.851], [-1.528, 2.914, 13.072], [-6.134, 2.72, 13.603], [-2.85, 0.064, 14.877], [-0.164, 0.056, 14.895], [-3.978, 2.807, 14.993], [-8.282, 2.813, 14.997], [-6.114, 0.054, 15.22], [-1.503, 2.898, 16.198], [-6.114, 2.742, 16.822], [-8.394, 4.102, 17.202], [-3.829, 4.103, 17.195], [-8.464, 1.414, 17.111], [-3.756, 1.414, 17.106], [-1.499, 0.082, 17.416], [-6.115, 0.192, 18.095], [-7.475, 2.668, 19.321], [-8.723, 0.137, 19.336], [-4.745, 2.67, 19.317], [-3.51, 0.136, 19.332], [-1.499, 2.753, 19.252], [-6.111, 0.224, 20.531], [-1.498, 0.056, 21.164], [-3.774, 1.432, 21.621], [-8.443, 1.429, 21.624], [-3.857, 4.09, 21.495], [-8.36, 4.089, 21.495], [-6.109, 2.766, 21.603], [-1.494, 2.818, 22.212]]}}], "notes_on_the_results": {"notes": ["the chemical potentials given are in the middle of the range that the two crystals allow; the search could add or remove atoms at those, as if from a reservoir, and the interface energy includes what that gained; had the two crystals been their only source, with pure elements left over, the same cells would give about 2.1 J/m², or less if those elements reacted in turn"]}, "run_times": ["structure search with the learned potential PET-MAD, 3 runs (155 to 222 atoms): 558 to 949 s each on 16 vCPUs (AMD EPYC, Intel Xeon).", "r²SCAN relaxation in our DFT code, 3 runs (155 to 222 atoms): 229 to 590 s each on 16 vCPUs (AMD EPYC).", "r²SCAN single point in our DFT code (204 atoms): 496 s on 16 vCPUs (AMD EPYC).", "r²SCAN single point in our DFT code, 2 runs (155 to 222 atoms): 182 to 269 s each on 16 vCPUs (AMD EPYC)."]}